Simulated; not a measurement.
{"formula": "CuCo(SO4)2", "space_group": "P2_1/c", "property": "relaxed structure and formation energy", "method": {"name": "r²SCAN+U (U = 2.3 eV on Co)", "program": "dft", "known_error": "On oxides and halides with a U in our tests, it missed measured formation enthalpies by 0.03 eV per atom and volumes by 1% on average. Its competing phases and elements may have used any of our builds. Put on one zero, their energies agreed within 0.13 meV per atom in nine of ten, but about one magnetic run in fifty ended in another state."}, "notes": ["A learned potential took the relaxation's first steps, and DFT finished it. No distortion of lower symmetry was looked for, except any that an order of spins or orbitals brings, so the crystal may be unstable against one.", "The hull is built from a list of measured and predicted phases of these elements, in the same method. Most of those were relaxed by a learned potential and then loosely by DFT, which in a few left the potential's cell as it was.", "The energies of the metals with a U, and of O₂, F₂ and Cl₂, each have a shift that is fitted to measured formation enthalpies.", "A label such as O1 counts that element's sites, in the structure's order.", "Through its 6 O, Cu shares edges with 2 Co, and corners with 6 S. Through its 6 O, Co shares edges with 2 Cu, and corners with 6 S. Through its 4 O, S shares corners with 3 Cu and 3 Co.", "The formation energy is relative to fcc Cu, Co's fitted energy, orthorhombic S₈ and O₂'s fitted energy.", "Our list of phases has no other structure of this formula, so none was compared.", "r²SCAN binds monovalent Cu in oxides too weakly against divalent Cu and the metal, by about 0.1 eV for each Cu atom in our test against measurement. So it makes Cu₂O unstable against CuO and Cu, though the real one is stable.", "r²SCAN+U can choose the wrong magnetic order, or give one to a crystal that really has none."], "caution": "Some of these results are doubtful; see the notes after them.", "structure": {"cell": {"a": 4.843, "b": 8.45, "c": 7.97, "beta": 122.2}, "sites": [["Cu", "2a", 0, 0, 0], ["Co", "2d", 0.5, 0, 0.5], ["S", "4e", 0.1903, 0.1828, 0.7283], ["O", "4e", 0.1201, 0.6365, 0.9486], ["O", "4e", 0.1873, 0.1379, 0.2412], ["O", "4e", 0.2355, 0.1231, 0.915], ["O", "4e", 0.4685, 0.1316, 0.716]], "relaxed_in": "r²SCAN+U (U = 2.3 eV on Co)", "before_relaxation": {"source": "a guess, made by putting other elements into another crystal's structure, and relaxing or resizing it with learned potentials", "space_group": "P2_1/c", "cell": {"a": 4.894, "b": 8.453, "c": 7.946, "beta": 121.75}, "sites": [["Cu", "2a", 0, 0, 0], ["Co", "2d", 0.5, 0, 0.5], ["S", "4e", 0.1793, 0.1827, 0.7225], ["O", "4e", 0.1323, 0.6415, 0.9518], ["O", "4e", 0.1872, 0.138, 0.2381], ["O", "4e", 0.2248, 0.1247, 0.9097], ["O", "4e", 0.4449, 0.125, 0.7052]]}}, "values": {"formation_energy_eV_per_atom": -1.444, "energy_above_hull_meV_per_atom": 0, "band_gap_eV": 1.39, "gap_is_direct": false, "least_direct_gap_eV": 1.43, "density_g_per_cm3": 3.79, "volume_Å3_per_atom": 11.5, "magnetic_order": "antiferromagnetic", "kind_of_order_is_decided_in_this_method": true, "net_moment_μB_per_formula_unit": 0.0, "dimensions_of_bonding": 3, "is_polar": false, "nearest_neighbours_Å": {"S–O": 1.46, "Cu–O": 1.91, "Co–O": 2.02}, "neighbours": {"Cu": "6 O (2 at 1.91, 2 at 2.00 and 2 at 2.60 Å)", "Co": "6 O (2 at 2.02, 2 at 2.12 and 2 at 2.14 Å) [CoO₆ octahedron, angles 80 to 100°]", "S": "4 O (1 at 1.46, 2 at 1.47 and 1 at 1.52 Å)", "O1": "1 S at 1.46 Å and 1 Co at 2.02 Å (S–O–Co 135°)", "O2": "1 S at 1.52 Å, 1 Cu at 2.00 Å and 1 Co at 2.14 Å", "O3": "1 S at 1.47 Å and 1 Cu at 1.91 Å (S–O–Cu 138°)", "O4": "1 S at 1.47 Å, 1 Co at 2.12 Å (S–O–Co 132°) and 1 Cu at 2.60 Å"}, "shortest_distances_of_other_pairs_Å": {"Cu–Co": 3.39}, "lowest_mixture_of_other_formulas": [{"formula": "CoSO4", "space_group": "Cmcm", "share_of_atoms": 0.5, "formation_energy_eV_per_atom": -1.553, "structure_is_from": "the Materials Project"}, {"formula": "CuSO4", "space_group": "Pnma", "share_of_atoms": 0.5, "formation_energy_eV_per_atom": -1.318, "structure_is_from": "the Materials Project"}], "energy_above_that_mixture_meV_per_atom": -8}, "notes_on_the_results": {"notes": ["Occupations of the d shells' natural orbitals, out of 1 for each spin, with U = 2.3 eV on Co: Co, majority 1.00 × 3, 0.99 × 2 and minority 0.99 × 2, 0.10, 0.09, 0.04.", "The electrons with a U may settle in several states, and this is the lowest that a search found in this cell.", "The band gap is indirect, from the zone-boundary point k = (0.5, 0.5, −0.5) to the zone-boundary point k = (0, 0.5, 0.5). The least direct gap lies at the zone-boundary point k = (0.5, 0.5, −0.5). Here k is in the reciprocal axes of the conventional cell.", "The crystal has moments on Cu, which has no U, and in our tests on such compounds the gap in r²SCAN+U was typically a third of HSE06's."]}, "run_times": {"relaxation_and_ground_state": ["The learned potential PET-OMat, first guess at the structure, which DFT may not use (24 atoms): 12 s on 4 vCPUs (AMD EPYC).", "r²SCAN+U single point, 6 runs (24 atoms, 36 k-points): from 13 s (light settings) to 44 s (spin-polarised) on 4 vCPUs (AMD EPYC), summing to 3.4 min.", "r²SCAN+U single point, 19 runs (spin-polarised): from 9 s (24 atoms, 24 k-points, light settings) to 91 s (24 atoms, 144 k-points) on 16 vCPUs (AMD EPYC), summing to 10 min.", "r²SCAN+U search for the lowest filling of the orbitals, 2 runs (24 atoms, 12 k-points, spin-polarised, light settings): 2.2 to 2.7 min each on 4 vCPUs (AMD EPYC).", "r²SCAN+U relaxation (24 atoms, 36 k-points, spin-polarised, 8 steps): 33 s on 16 vCPUs (AMD EPYC).", "r²SCAN+U single point with band energies, 2 runs (24 atoms, 144 k-points, spin-polarised): 38 s (bands at 101 k-points) and 38 s (bands at 25 k-points) on 16 vCPUs (AMD EPYC).", "Together these used 3.8 vCPU-hours."]}}